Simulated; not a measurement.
{"formula": "Ba3Sc2HfO9", "space_group": "P-3m1", "property": "Bader charges", "method": {"name": "r²SCAN, with Bader's analysis of the density", "program": "our DFT code", "known_error": "In our tests on over 100 crystals, our DFT code's and VASP's mean charges of an element differed by 0.01 e in the median, and by about 0.3 e at most, in perchlorates, where our DFT code's match a calculation with all the electrons."}, "notes": ["Sites are numbered by element in the order of the structure's list, and are given only where an element's atoms differ by 0.05 e or more.", "A Bader charge is not an oxidation state: in a salt it's usually smaller, and in an alloy it also counts how the atoms share the space.", "Our own script averages the atoms' charges, and gives any maximum of the density on a bond between two like atoms of a non-metal or metalloid to those atoms.", "Electrons between the atoms, as in an electride, count as an atom's unless the density has a maximum there.", "The values leave out spin–orbit coupling.", "The remaining notes are on the crystal's structure and ground state.", "Without a U, r²SCAN can turn an insulating oxide or halide with moments into a metal.", "r²SCAN can give a metal moments that are too large, or that the real one lacks, and can choose the wrong order."], "values": {"mean_charges_e": {"Ba": 1.58, "Sc": 2.09, "Hf": 2.66, "O": -1.29}, "charges_of_unlike_sites_e": {"O1": -1.21, "O2": -1.32}, "mean_basin_volumes_Å3": {"Ba": 22.5, "Sc": 8.1, "Hf": 9.7, "O": 14.0}}, "structure": {"cell": {"a": 5.908, "c": 7.255}, "sites": [["Ba", "1a", 0, 0, 0], ["Ba", "2d", "1/3", "2/3", 0.33], ["Sc", "2d", "1/3", "2/3", 0.8291], ["Hf", "1b", 0, 0, 0.5], ["O", "3e", 0.5, 0, 0], ["O", "6i", 0.1654, 0.8346, 0.6656]], "relaxed_in": "r²SCAN", "starting_structure": "a calculated one from the Alexandria database"}, "ground_state": {"method": "r²SCAN", "program": "our DFT code", "energy_above_hull_meV_per_atom": 65, "magnetic_order": "ferromagnetic"}, "notes_on_the_results": {"notes": ["The remaining notes are on the crystal's structure and ground state.", "The ground state's Fermi level lies about 0.4 eV below a gap of about 4.3 eV, with 2 holes between them for every 15 atoms."]}, "run_times": {"this_property": ["Our DFT code, r²SCAN single point with Bader charges (15 atoms, 486 k-points, spin-polarised): 24 s on 16 vCPUs (AMD EPYC)."]}}